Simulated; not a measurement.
{"material": "amorphous SiO₂/largely crystalline HfO₂ with an oxide layer of 75% V and 25% Ti", "family": "dipole layers between amorphous silica and largely crystalline hafnia", "design": {"dopant": "V", "codopant": "Ti", "share": 25}, "added_cations_1e14_per_cm2": {"Ti": 1.81, "V": 5.44}, "method": "Learned potentials made this structure. NEP89 quenched the two films, and PET-MAD relaxed them, and then, with every mass set to 25 u, melted the middle of the stack at 5000 K, held it at 3200 K for 4.5 ps, cooled it to 1400 K in 9 ps and then to 100 K, and relaxed it. r²SCAN at 500 eV (PAW, Γ point, dipole correction) then relaxed it for up to 12 steps, towards 0.12 eV/Å. Atoms tagged 0 stayed where the potentials put them, and those tagged 2 moved as one body. The undoped stacks' and crystalline oxides' values were calculated beforehand in the DFT code, with the same PAW files. A threshold shift is the vacuum step of a blank, which is the same stack with a layer of HfO₂, less this stack's.", "check_against_measurements": "This method missed its check: for six elements, differences between mean shifts were 0.32 V off, where 0.25 was allowed and predicting no change gives 0.44. That supports a large change's direction, and not its size. The other quantities are unchecked. Measured with Ti alone, in other stacks: about +0.25 V for 1 nm of its oxide (Maeng et al., Applied Physics Letters 96, 082905, 2010). No measured shift was compared for V.", "limits": "There is no silicon channel, gate metal or fixed charge, and the layer was put at the interface by hand. The potentials have no explicit long-range electrostatics. PET-MAD's energies favour large dipoles more than r²SCAN's do, so it probably exaggerates differences between layers. The slab's free faces can set its gap. The melt's height is fixed by an assumed volume for each oxide, which the added thickness mostly repeats.", "note": "This is one small glass. Its step scatters from glass to glass by 0.6 to 1.2 V, depending on the layer, so only the mean of many is a prediction. A state's shares are as the DFT code divides it among the atoms, and another division would give other shares.", "zero_of_the_shifts": "The blank only adds HfO₂ to HfO₂, which should shift nothing, yet its vacuum step lies 0.26 ± 0.05 V from that of the stack with no layer, for an unknown cause. So the zero of these shifts is unsure by about that much, and those from the blank were mostly more negative than the measured ones. This layer's mean shift is negative from the blank and positive from the stack with no layer, so the calculation doesn't show which way it moves a threshold.", "threshold_shift_of_all_cells_V": {"mean": -0.222, "standard_error": 0.061, "cells": 125, "mean_from_the_stack_with_no_layer": 0.061}, "r2SCAN": {"vacuum_step_hafnia_less_silica_eV": -0.855, "slab_gap_eV": 1.654, "highest_filled_state_shares": {"O": 0.95, "Si": 0.0, "Hf": 0.05, "V": 0.0, "Ti": 0.0}, "lowest_empty_state_shares": {"O": 0.23, "Si": 0.0, "Hf": 0.03, "V": 0.74, "Ti": 0.0}, "threshold_shift_V": -0.785, "largest_force_left_eV_per_angstrom": 0.108, "dopants": {"Ti": {"effective_coordination_number": 4.35, "oxygen_bond_angstrom": 1.866, "share_of_its_oxygens_on_Si": 0.33, "share_of_its_oxygens_on_Hf": 0.33}, "V": {"effective_coordination_number": 3.92, "oxygen_bond_angstrom": 1.729, "share_of_its_oxygens_on_Si": 0.17, "share_of_its_oxygens_on_Hf": 0.58}}, "Si_O_Si_bridges": 44, "oxygens_on_one_Si": 8, "O_O_bonds": 0}, "HSE06_on_that_structure": {"vacuum_step_hafnia_less_silica_eV": -0.936, "slab_gap_eV": 2.836}, "structure_from_the_learned_potentials": {"cell_angstrom": [10.5, 10.5, 30.0], "elements": "O O Si O Si O Si O O O O Si O Si O O Si O O O O O O Si O O O O Si O O O Si Si Si O O Si O O Si O Si O O Si Si O O Si O Si Si O Si Si O O O O O O O O O O O Si O O Si Si O O Hf Hf O O O Hf Hf O O O O Hf Hf O Hf O Hf Hf O O O O O O O Hf Hf O O O O O O O O O Hf Hf O O O Hf Hf O O Hf O Hf O O O O Hf O Hf Hf O Hf Hf O O O O O Hf O Hf O O O V Ti O O O O O V O O O O V O O O O O O V V V O O Ti O O", "tags": "000011001110110101010000001100001000010110110011101011110100011001001010111221221112122122212111212211112111122112121222212221112221122212121221111111111111111111111111111", "positions_angstrom": [[2.664, 7.051, 7.591], [5.564, 3.476, 8.062], [6.219, 0.589, 7.092], [2.446, 10.055, 9.002], [4.357, 4.118, 11.886], [5.686, 1.017, 10.653], [6.163, 3.412, 6.562], [1.375, 8.033, 5.558], [8.004, 10.477, 10.695], [6.675, 6.605, 10.163], [7.155, 9.246, 13.092], [8.824, 4.387, 7.38], [4.946, 5.619, 11.981], [6.302, 2.116, 11.777], [7.292, 1.156, 8.204], [0.664, 5.396, 11.174], [5.41, 6.345, 6.068], [4.051, 7.048, 9.943], [6.736, 7.254, 5.759], [9.495, 10.368, 12.869], [0.376, 8.959, 7.809], [8.032, 5.595, 8.06], [9.531, 3.603, 8.62], [0.558, 3.048, 8.642], [3.46, 4.846, 8.64], [6.916, 9.828, 6.358], [5.311, 3.042, 12.668], [7.436, 2.592, 10.625], [0.179, 8.973, 6.211], [4.008, 6.889, 5.374], [3.392, 2.081, 8.662], [5.607, 4.732, 5.744], [1.228, 3.914, 11.504], [7.649, 8.38, 6.55], [3.836, 6.4, 8.518], [9.908, 4.815, 6.239], [5.872, 1.86, 6.095], [7.936, 10.458, 12.363], [5.21, 6.528, 7.667], [1.282, 7.637, 9.86], [0.85, 2.775, 14.106], [7.77, 8.082, 8.16], [5.288, 6.846, 10.97], [9.262, 6.851, 10.006], [9.162, 8.438, 5.912], [3.307, 0.58, 8.04], [7.905, 6.791, 9.13], [1.992, 1.649, 14.002], [0.339, 3.112, 12.587], [0.934, 4.253, 6.134], [2.756, 4.046, 12.072], [4.21, 3.451, 8.926], [7.163, 1.138, 9.855], [4.572, 10.012, 13.486], [1.144, 9.134, 9.216], [5.592, 8.791, 13.227], [0.987, 2.714, 5.512], [4.693, 3.554, 10.422], [1.383, 4.032, 7.663], [1.86, 5.415, 5.5], [4.829, 0.07, 7.788], [1.164, 3.053, 10.126], [7.206, 1.313, 12.872], [2.594, 0.757, 6.585], [7.766, 3.491, 6.58], [6.791, 5.625, 15.902], [0.278, 0.039, 5.704], [2.464, 6.873, 5.971], [5.279, 8.215, 11.761], [0.528, 1.597, 7.894], [0.174, 6.865, 10.776], [1.073, 1.298, 6.364], [4.931, 7.059, 20.849], [10.224, 7.561, 20.846], [0.859, 6.828, 19.211], [2.506, 8.758, 24.205], [1.036, 8.761, 22.812], [2.436, 10.461, 20.729], [9.007, 8.769, 22.604], [2.508, 1.756, 24.205], [2.924, 8.002, 16.891], [10.277, 0.002, 20.939], [3.027, 3.648, 16.708], [1.361, 0.009, 24.626], [3.055, 6.316, 15.766], [2.508, 5.254, 24.203], [10.424, 3.507, 23.09], [4.811, 1.625, 18.929], [7.761, 5.259, 24.189], [3.806, 7.007, 24.575], [5.17, 7.008, 23.099], [3.497, 1.813, 20.516], [3.804, 0.007, 24.58], [8.874, 8.68, 16.097], [4.83, 8.971, 19.075], [1.13, 7.042, 17.192], [9.007, 1.758, 22.607], [2.135, 8.801, 18.766], [1.039, 5.257, 22.806], [5.168, 0.008, 23.102], [3.641, 5.255, 20.426], [5.232, 5.331, 19.005], [7.775, 4.112, 18.072], [2.391, 6.953, 20.615], [3.753, 8.762, 22.619], [7.826, 10.281, 20.578], [7.213, 1.988, 19.627], [4.955, 3.491, 20.811], [4.952, 0.055, 21.039], [6.283, 8.759, 22.806], [5.172, 3.507, 23.099], [0.844, 3.554, 19.384], [10.149, 3.213, 20.973], [6.285, 1.756, 22.813], [10.272, 5.258, 19.194], [10.426, 7.008, 23.088], [3.472, 8.719, 20.547], [9.058, 7.011, 24.557], [6.615, 0.006, 24.624], [7.76, 8.76, 24.191], [9.011, 5.26, 22.604], [5.989, 7.255, 18.889], [1.36, 3.508, 24.626], [9.056, 0.011, 24.568], [3.757, 1.755, 22.619], [2.42, 3.61, 20.755], [6.117, 0.15, 19.431], [9.666, 5.392, 16.366], [7.762, 1.757, 24.195], [10.422, 0.011, 23.092], [3.805, 3.504, 24.575], [1.022, 0.061, 19.241], [8.943, 1.619, 20.55], [6.285, 5.259, 22.805], [6.616, 3.512, 24.62], [1.363, 7.006, 24.62], [9.72, 9.087, 18.818], [9.055, 3.51, 24.56], [1.416, 5.056, 16.472], [3.757, 5.254, 22.619], [6.005, 3.416, 18.85], [1.039, 1.759, 22.81], [6.617, 7.01, 24.619], [7.789, 6.8, 18.034], [10.255, 1.692, 16.819], [5.067, 6.228, 15.458], [10.21, 2.1, 15.112], [0.011, 7.779, 12.133], [1.244, 4.211, 14.714], [8.703, 0.766, 16.933], [1.721, 9.789, 12.924], [0.33, 9.511, 12.144], [0.512, 3.281, 17.299], [10.064, 1.658, 18.897], [7.0, 9.379, 18.003], [2.054, 1.778, 19.096], [8.895, 8.727, 20.648], [5.381, 7.581, 14.303], [0.842, 0.464, 17.037], [4.89, 7.295, 17.118], [5.648, 3.137, 16.908], [4.651, 4.5, 14.772], [7.591, 7.79, 20.325], [4.347, 3.153, 15.831], [8.622, 9.548, 17.387], [8.124, 5.447, 17.03], [2.256, 5.211, 18.752], [4.21, 1.508, 15.267], [3.172, 0.257, 14.399], [2.834, 9.482, 15.653], [0.36, 9.922, 10.436]]}, "structure_after_r2SCAN": {"cell_angstrom": [10.5, 10.5, 30.0], "elements": "O O Si O Si O Si O O O O Si O Si O O Si O O O O O O Si O O O O Si O O O Si Si Si O O Si O O Si O Si O O Si Si O O Si O Si Si O Si Si O O O O O O O O O O O Si O O Si Si O O Hf Hf O O O Hf Hf O O O O Hf Hf O Hf O Hf Hf O O O O O O O Hf Hf O O O O O O O O O Hf Hf O O O Hf Hf O O Hf O Hf O O O O Hf O Hf Hf O Hf Hf O O O O O Hf O Hf O O O V Ti O O O O O V O O O O V O O O O O O V V V O O Ti O O", "tags": "000011001110110101010000001100001000010110110011101011110100011001001010111221221112122122212111212211112111122112121222212221112221122212121221111111111111111111111111111", "positions_angstrom": [[2.664, 7.051, 7.591], [5.564, 3.476, 8.062], [6.219, 0.589, 7.092], [2.446, 10.055, 9.002], [4.393, 4.196, 11.86], [5.743, 1.064, 10.676], [6.163, 3.412, 6.562], [1.375, 8.033, 5.558], [8.118, 10.632, 10.667], [6.685, 6.67, 10.17], [7.232, 9.369, 12.972], [8.824, 4.387, 7.38], [4.986, 5.688, 11.967], [6.335, 2.211, 11.765], [7.292, 1.156, 8.204], [0.664, 5.445, 11.17], [5.41, 6.345, 6.068], [4.062, 7.079, 9.932], [6.736, 7.254, 5.759], [9.575, 10.507, 12.879], [0.376, 8.959, 7.809], [8.032, 5.595, 8.06], [9.531, 3.603, 8.62], [0.558, 3.048, 8.642], [3.46, 4.846, 8.64], [6.916, 9.828, 6.358], [5.34, 3.131, 12.666], [7.421, 2.709, 10.576], [0.179, 8.973, 6.211], [4.008, 6.889, 5.374], [3.392, 2.081, 8.662], [5.607, 4.732, 5.744], [1.255, 3.983, 11.504], [7.649, 8.38, 6.55], [3.836, 6.4, 8.518], [9.908, 4.815, 6.239], [5.872, 1.86, 6.095], [8.039, 10.607, 12.328], [5.21, 6.528, 7.667], [1.284, 7.654, 9.846], [1.093, 3.06, 14.198], [7.77, 8.082, 8.16], [5.299, 6.931, 10.969], [9.266, 6.881, 10.025], [9.162, 8.438, 5.912], [3.307, 0.58, 8.04], [7.921, 6.8, 9.136], [2.262, 1.942, 14.085], [0.459, 3.252, 12.7], [0.934, 4.253, 6.134], [2.795, 4.142, 12.03], [4.21, 3.451, 8.926], [7.196, 1.227, 9.844], [4.723, 10.268, 13.435], [1.137, 9.15, 9.218], [5.665, 8.983, 13.172], [0.987, 2.714, 5.512], [4.709, 3.574, 10.416], [1.383, 4.032, 7.663], [1.86, 5.415, 5.5], [4.829, 0.07, 7.788], [1.145, 3.083, 10.145], [7.294, 1.454, 12.846], [2.594, 0.757, 6.585], [7.766, 3.491, 6.58], [7.076, 6.026, 15.974], [0.278, 0.039, 5.704], [2.464, 6.873, 5.971], [5.256, 8.296, 11.777], [0.528, 1.597, 7.894], [0.18, 6.922, 10.798], [1.073, 1.298, 6.364], [5.314, 7.485, 20.96], [10.609, 7.968, 20.974], [1.215, 7.224, 19.326], [2.897, 9.196, 24.325], [1.427, 9.199, 22.931], [2.828, 10.866, 20.834], [9.398, 9.207, 22.724], [2.899, 2.194, 24.324], [3.208, 8.36, 16.979], [10.665, 0.428, 21.061], [3.268, 3.975, 16.721], [1.752, 0.447, 24.745], [3.341, 6.642, 15.878], [2.898, 5.692, 24.322], [10.815, 3.945, 23.209], [5.196, 2.048, 19.045], [8.152, 5.698, 24.309], [4.196, 7.445, 24.695], [5.561, 7.446, 23.219], [3.885, 2.228, 20.636], [4.195, 0.445, 24.7], [9.28, 9.093, 16.228], [5.219, 9.397, 19.214], [1.428, 7.408, 17.295], [9.398, 2.196, 22.727], [2.512, 9.192, 18.854], [1.43, 5.695, 22.926], [5.559, 0.446, 23.222], [4.017, 5.677, 20.546], [5.602, 5.749, 19.121], [8.114, 4.496, 18.096], [2.767, 7.369, 20.733], [4.144, 9.2, 22.739], [8.217, 10.694, 20.671], [7.601, 2.426, 19.762], [5.345, 3.916, 20.926], [5.353, 0.507, 21.153], [6.673, 9.197, 22.926], [5.562, 3.945, 23.218], [1.235, 3.973, 19.497], [10.541, 3.642, 21.083], [6.676, 2.194, 22.932], [10.629, 5.66, 19.272], [10.817, 7.446, 23.208], [3.853, 9.117, 20.669], [9.448, 7.45, 24.677], [7.005, 0.444, 24.744], [8.15, 9.198, 24.31], [9.401, 5.698, 22.724], [6.344, 7.677, 18.97], [1.751, 3.946, 24.746], [9.447, 0.449, 24.687], [4.148, 2.193, 22.738], [2.812, 4.024, 20.881], [6.503, 0.57, 19.544], [9.967, 5.781, 16.388], [8.153, 2.195, 24.315], [10.813, 0.449, 23.212], [4.196, 3.942, 24.694], [1.407, 0.467, 19.365], [9.33, 2.045, 20.677], [6.676, 5.698, 22.924], [7.006, 3.95, 24.74], [1.754, 7.444, 24.74], [10.099, 9.486, 18.953], [9.446, 3.948, 24.68], [1.651, 5.42, 16.504], [4.147, 5.692, 22.738], [6.372, 3.832, 18.974], [1.429, 2.197, 22.93], [7.007, 7.448, 24.738], [8.125, 7.189, 18.097], [10.579, 2.067, 16.98], [5.314, 6.555, 15.564], [10.502, 2.426, 15.266], [0.074, 7.862, 12.139], [1.489, 4.523, 14.75], [9.02, 1.173, 17.123], [1.778, 9.94, 12.904], [0.394, 9.604, 12.167], [0.819, 3.684, 17.409], [10.445, 2.061, 19.025], [7.366, 9.747, 18.121], [2.436, 2.19, 19.214], [9.278, 9.14, 20.773], [5.516, 7.864, 14.348], [1.184, 0.849, 17.171], [5.17, 7.673, 17.227], [5.884, 3.574, 17.048], [4.946, 4.814, 14.854], [7.994, 8.19, 20.422], [4.632, 3.488, 15.924], [8.994, 9.938, 17.527], [8.427, 5.841, 17.077], [2.626, 5.615, 18.88], [4.564, 1.808, 15.37], [3.489, 0.617, 14.508], [3.115, 9.838, 15.732], [0.376, 9.948, 10.438]]}, "run_times": ["melt and quench of 2 cells with the learned potential PET-MAD, 64 runs (171 atoms): 2,806 to 5,474 s each on 4 vCPUs (AMD EPYC, Intel Xeon).", "r²SCAN relaxation, 127 runs (171 atoms): 115 to 875 s each on 16 vCPUs (AMD EPYC, Intel Xeon).", "HSE06 single point, 4 runs (171 atoms): 516 to 1,240 s each on 16 vCPUs (AMD EPYC, Intel Xeon)."]}